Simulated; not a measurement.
{"formula": "Li6BrCl5", "space_group": "C2/m", "property": "band gap", "method": {"name": "HSE06, without phonons or spin–orbit coupling, but for the values that name the coupling", "program": "dft"}, "notes": ["Coordinates of k are in the reciprocal axes of the conventional cell."], "values": {"band_gap_eV": 7.19, "gap_type": "indirect", "valence_top_at": "zone-boundary point k = (0, 1, 0)", "conduction_bottom_at": "Γ", "least_direct_gap_eV": 7.25, "least_direct_gap_at": "Γ", "band_gap_with_spin_orbit_eV": 7.15}, "structure": {"cell": {"a": 6.344, "b": 10.992, "c": 6.34, "beta": 109.46}, "sites": [["Li", "4i", 0.2597, 0, 0.7447], ["Li", "8j", 0.2431, 0.3277, 0.7467], ["Br", "2a", 0, 0, 0], ["Cl", "2d", 0, 0.5, 0.5], ["Cl", "4g", 0, 0.3336, 0], ["Cl", "4h", 0, 0.168, 0.5]], "relaxed_in": "r²SCAN", "starting_structure": "a calculated one from the Alexandria database"}, "ground_state": {"method": "r²SCAN", "program": "dft", "energy_above_hull_meV_per_atom": 7, "band_gap_eV": 6.75, "magnetic_order": "none"}, "notes_on_the_results": {"notes": ["The gap with spin–orbit coupling is HSE06's, less the 0.04 eV that the coupling takes from the gap in r²SCAN on this structure."], "on_the_method": {"known_error": "In our tests on 19 halides to which it gave over 6 eV, HSE06 was 2 eV narrower than the measured gap on average."}}, "run_times": {"this_property": ["HSE06 single point with band energies (12 atoms, 3×3×3 k-mesh, bands at 7 k-points): 11 s on 16 vCPUs (Intel Xeon).", "r²SCAN+SOC single point with band energies (12 atoms, 60 k-points, with a search for the band edges over many further k-points): 18 s on 16 vCPUs (Intel Xeon).", "Together these used 7.7 vCPU-minutes.", "Of these, the runs added for a study of the band edges with spin–orbit coupling (methods run: r²SCAN+SOC) used 4.8 vCPU-minutes.", "A calculation may also rest on runs that weren't added for it."]}}